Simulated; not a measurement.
{"formula": "K3TaCl2F6", "space_group": "P-3m1", "property": "band gap", "method": {"name": "HSE06, without phonons or spin–orbit coupling, but for the values that name the coupling", "program": "dft", "known_error": "We have no test on such crystals, and in our tests on other compounds of early transition metals HSE06 was usually wider than the measured gap, mostly an edge of absorption, by 0.4 to 1.0 eV."}, "notes": ["The change that spin–orbit coupling makes to the gap is from HSE06 made self-consistent with it."], "structure": {"cell": {"a": 7.927, "c": 4.422}, "sites": [["K", "3e", 0.5, 0, 0], ["Ta", "1b", 0, 0, 0.5], ["Cl", "2d", "1/3", "2/3", 0.4714], ["F", "6i", 0.1144, 0.8856, 0.7452]], "relaxed_in": "r²SCAN", "starting_structure": "a calculated one from the Alexandria database"}, "values": {"band_gap_eV": 5.32, "gap_type": "direct", "valence_top_at": "Γ", "conduction_bottom_at": "Γ", "least_direct_gap_eV": 5.32, "band_gap_with_spin_orbit_eV": 5.18, "least_direct_gap_with_spin_orbit_eV": 5.18}, "ground_state": {"method": "r²SCAN", "program": "dft", "energy_above_hull_meV_per_atom": 31, "band_gap_eV": 4.31, "band_gap_with_spin_orbit_eV": 4.16, "magnetic_order": "none"}, "notes_on_the_results": {"notes": ["The remaining notes are on the crystal's structure and ground state.", "The crystal's relaxation began in space group C2/m with 12 atoms in the primitive cell, and ended within 0.03 Å of the higher symmetry of space group P-3m1."]}, "run_times": {"this_property": ["HSE06 single point with band energies (12 atoms, 36 k-points, bands at 4 k-points): 11 s on 16 vCPUs (AMD EPYC).", "HSE06 single point (12 atoms, 18 k-points): 5 s on 16 vCPUs (AMD EPYC).", "HSE06+SOC single point (12 atoms, 18 k-points): 90 s on 16 vCPUs (Intel Xeon).", "Together these used 28 vCPU-minutes."]}}